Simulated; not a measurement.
{"formula": "GaSb", "space_group": "F-43m", "property": "Bader charges", "method": {"name": "r²SCAN+rVV10, with Bader's analysis of the density", "program": "our DFT code", "known_error": "In our tests on over 100 crystals, our DFT code's and VASP's mean charges of an element differed by 0.01 e in the median, and by about 0.3 e at most, in perchlorates, where our DFT code's match a calculation with all the electrons."}, "notes": ["A Bader charge is not an oxidation state: in a salt it's usually smaller, and in an alloy it also counts how the atoms share the space.", "Our own script averages the atoms' charges, and gives any maximum of the density on a bond between two like atoms of a non-metal or metalloid to those atoms.", "The values leave out spin–orbit coupling.", "The remaining notes are on the crystal's structure and ground state.", "Without spin–orbit coupling, a narrow gap in r²SCAN+rVV10 of a compound of Sb, Te, Hg or Tl can be too wide as well as too narrow.", "With spin–orbit coupling a gap in r²SCAN+rVV10 is usually too narrow, so it needn't be nearer the real one than the gap without."], "structure": {"cell": {"a": 6.104}, "sites": [["Ga", "4a", 0, 0, 0], ["Sb", "4c", 0.25, 0.25, 0.25]], "relaxed_in": "r²SCAN+rVV10", "starting_structure": "a calculated one from the Materials Project"}, "values": {"mean_charges_e": {"Ga": 0.37, "Sb": -0.37}, "mean_basin_volumes_Å3": {"Ga": 20.6, "Sb": 36.2}}, "ground_state": {"method": "r²SCAN+rVV10", "program": "our DFT code", "energy_above_hull_meV_per_atom": 0, "magnetic_order": "none"}, "run_times": {"this_property": ["Our DFT code, r²SCAN+rVV10 single point with Bader charges (2 atoms, 9×9×9 k-mesh): 3 s on 4 vCPUs (AMD EPYC)."]}}